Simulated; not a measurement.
{"fragment": "Al(CH3)3F", "formula": "AlC3H9F", "face": "W(110)", "about": "Part of a network of reactions for the thermal atomic layer deposition of W on itself. The slab was cut from the crystal at rev-vdW-DF2's lattice (a = 3.172 Å), and is 6.7 Å thick, with its lowest 50% of atoms held. In rev-vdW-DF2's tests of this slab with Cl, CO and an adatom, a finer k-mesh than the energies' moved an energy of adsorption by up to 0.04 eV (2.1%), a wider cell (where the site was the same) by 0.010 eV (0.5%), and more held layers by 0.02 eV (0.8%), where the percentages are of those energies' mean size.", "method": "Plane-wave PAW DFT. rev-vdW-DF2 made the structures and vibrations, from starts that learned potentials proposed, and r²SCAN+rVV10, optB88-vdW and RPBE are single points on those structures. optB88-vdW is close kin to rev-vdW-DF2, so their agreement shows little, and RPBE has no dispersion, so it binds large fragments too weakly. A star marks what is adsorbed. Each fragment is alone in its cell on a clean face, where a film that grows is crowded and rough. Energies are electronic, with no zero-point energy unless they say so. The slab is W64, with its lowest 32 atoms held, in a cell of 1.14 nm² by 25 Å, with a dipole correction. Its k-mesh is 3×3 for structures and 3×3 for energies, which are extrapolated from a Gaussian smearing of 0.2 eV. Each energy had a search for lower electronic states. rev-vdW-DF2's also tested for a magnet, and the other methods have spin only where it found one. Free molecules and solids were relaxed in rev-vdW-DF2 too, in cells and meshes of their own, and each method has one cutoff for them and the slab. Atoms count as bonded within 1.22 times the sum of their covalent radii plus 0.1 Å, and hollows of different stacking aren't told apart. Wavenumbers are with the slab held still, so by the reduced mass the stretch of a bond to one of its atoms is too low, by up to about half where that atom is much the lighter.", "search": "The learned potential PET-MAD relaxed 112 starts, which were made by docking it at random sites. It then tried 96 changes to the lowest. Another learned potential relaxed 144 more starts. DFT relaxed 7 of the proposed structures.", "known_errors": ["Against 9 binding energies of H, O and small molecules on Ru, Rh and Ir, derived from measurements, the mean absolute error was 0.33 eV (29% of the mean size) in rev-vdW-DF2, 0.49 (43%) in r²SCAN+rVV10, 0.33 (29%) in optB88-vdW and 0.29 (25%) in RPBE. In rev-vdW-DF2, all of them were too strong. RPBE's error is mostly that of NH₃ and two alkanes, which it binds too weakly or not at all. In rev-vdW-DF2, 7 differences between them of over 0.2 eV (0.61 on average) were 25% off, and 100% had the right sign. So rev-vdW-DF2 missed our pass mark (0.2 eV and 25%, with differences under 50% off and 85% right in sign). Trends between faces are barely tested. No measured case had a halogen, a precursor or a large ligand, or was on Mo or a compound.", "In all 26 whole reactions that were checked against tabulated enthalpies (of metal halides, carbonyls and RuO₄), all four methods put the way from the gaseous precursor to the film too far uphill, by a mean 1.6 to 1.9 eV a molecule (47% to 57% of the mean size). Their spread doesn't show this error, and how it's shared among the steps is unknown.", "A random 75 early fragments were searched again, about three times as hard and from another seed. In rev-vdW-DF2 that found a state over 0.1 eV lower (3% of a mean formation energy) in 6 of them, by at most 0.8 eV. The larger ones among them had had about 50 to 65 starts on PET-MAD, where later ones have 112."], "first_starts_that_became_something_else_on_PET-MAD": {"Al(CH3)2F* + CH3*": 64, "Al(CH3)F* + 2 CH3*": 9, "Al(CH3)3* + F*": 4, "Al(CH3)2* + CH3* + F*": 3, "others": 3}, "formation_energy_eV": {"reaction": "Al(solid) + 3 CH4(g) + HF(g) → Al(CH3)3F* + 2 H2(g)", "rev-vdW-DF2": -0.89, "r²SCAN+rVV10": -1.19, "optB88-vdW": -1.11, "RPBE": 0.69, "range": "1.88 eV, 194% of their mean size (0.30 eV without RPBE)", "signs": "differ, but only by RPBE's"}, "in_rev-vdW-DF2": {"bonded": "Al to 3 W; C to 1 W (×2); H to 1 W (×2); F to 1 W", "bonds_to_the_slab_Å": {"Al1–W(s)": [3.06, 3.1, 3.2], "C2–W(s)": [2.45], "H4–W(s)": [2.15], "C6–W(s)": [2.4], "H8–W(s)": [2.1], "F14–W(s)": [2.15]}, "own_bonds_Å": {"Al1–C2": 2.05, "Al1–C6": 2.05, "C6–H8": 1.14, "Al1–C10": 1.98, "Al1–F14": 1.79}, "bader_charge_e": -0.66, "bader_charges_e": {"Al1": 2.35, "C2": -0.78, "C6": -0.77, "C10": -0.66, "F14": -0.86}, "work_function_eV": {"clean": 5.02, "with_it": 4.71}, "d_band_centre_of_the_bonded_atoms_when_clean_eV": 0.0, "largest_move_of_a_slab_atom_Å": 0.13, "wavenumbers_cm-1": "72 75 103 110 115 124 142 170 183 301 312 336 346 363 427 503 524 547 592 608 610 628 667 674 1174 1215 1233 1255 1269 1373 1382 1406 1407 2406 2511 2920 2920 2923 2989 2991 2997 3002", "poses_and_their_eV_above_it_on_the_structures_mesh": [["Al to 3 W; C to 1 W (×2); H to 1 W (×2); F to 1 W", 0.0], ["Al to 3 W; C to 1 W (×2); H to 1 W (×2); F to 1 W", 0.12]], "structure_Å": "Al1 0.00 0.00 2.74; C2 1.86 0.85 2.53; H3 2.42 0.05 3.05; H4 2.63 1.32 1.85; H5 1.68 1.67 3.24; C6 -1.69 1.13 2.49; H7 -2.39 0.50 3.07; H8 -2.39 1.68 1.77; H9 -1.35 1.96 3.12; C10 -0.03 -0.24 4.70; H11 0.80 -0.88 5.03; H12 0.04 0.71 5.25; H13 -0.97 -0.73 5.02; F14 -0.24 -1.70 2.21; W(s) -1.32 0.91 0.13; W(s) -0.44 -1.71 0.07; W(s) 1.40 0.93 0.13"}, "doubts": ["Some of these results are doubtful; see the notes after them."], "notes_on_the_results": {"doubts": ["It has a pose 0.84 eV lower in rev-vdW-DF2 that counts as broken, though its Al–C distance is only 2.71 Å, so its energy depends on where a bond is taken to end.", "In DFT 4 of its 7 starts didn't stay whole, and the lowest of those became Al(CH3)2F* + CH3*, so this minimum may be a high and short-lived one, whose energy is no guide to how strongly the face binds it."]}, "run_times": ["a search for a fragment's poses with the learned potential PET-MAD (78 atoms): 622 s on 16 vCPUs (AMD EPYC).", "relaxations with a learned potential, and not DFT (78 atoms): 38 s on one shared H100.", "rev-vdW-DF2 relaxation of a slab, 8 runs (64 to 78 atoms): 78 to 1,266 s each on 16 vCPUs (AMD EPYC, Intel Xeon).", "rev-vdW-DF2 single point on a slab, with a search for lower electronic states, 3 runs (64 to 78 atoms): 122 to 554 s each on 16 vCPUs (AMD EPYC, Intel Xeon).", "r²SCAN+rVV10 single point on a slab, with a search for lower electronic states, 2 runs (64 to 78 atoms): 151 to 363 s each on 16 vCPUs (AMD EPYC, Intel Xeon).", "optB88-vdW single point on a slab, with a search for lower electronic states, 2 runs (64 to 78 atoms): 45 to 68 s each on 16 vCPUs (AMD EPYC).", "RPBE single point on a slab, with a search for lower electronic states, 2 runs (64 to 78 atoms): 29 to 165 s each on 16 vCPUs (AMD EPYC, Intel Xeon).", "rev-vdW-DF2 force constants of an adsorbate by finite differences in the DFT code, 3 runs (78 atoms): 772 to 3,076 s each on 16 vCPUs (AMD EPYC, Intel Xeon)."]}